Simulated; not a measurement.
{"formula": "C6H16I4N2Pb", "space_group": "P2_1/c", "property": "effective masses", "method": {"name": "r²SCAN+rVV10 without spin–orbit coupling or phonons, as the bare bands' conductivity masses, averaged over each edge's carriers at 300 K", "program": "The DFT code and BoltzTraP2 26.3.1", "known_error": "Without spin–orbit coupling, masses in compounds of Tl, Pb, Bi, Po or At can be far off, and in our tests on two lead chalcogenides were about four times the measured ones or more."}, "notes": ["The layers lie in the bc plane.", "A carrier's mass is the harmonic mean over directions.", "The distance to the next band is the least at one k-point, among the states within 0.1 eV of the edge.", "Spin–orbit coupling on its heavy atoms can change the masses markedly.", "Values are capped at 50 mₑ. A heavier mass is only rough, and the interpolation's noise can make it far too light.", "Coordinates of k are in the reciprocal axes of the conventional cell.", "The remaining notes are on the crystal's structure and ground state.", "Without spin–orbit coupling, the gap in r²SCAN+rVV10 of a halide of Tl or Pb is typically about 10% too narrow.", "With spin–orbit coupling a gap in r²SCAN+rVV10 is usually too narrow, so it needn't be nearer the real one than the gap without."], "caution": "The crystal's structure or ground state is in some doubt; see the notes after the results.", "values": {"electron_mass_mₑ": 0.46, "electron_masses_by_direction_mₑ": {"along b": 0.28, "along c": 0.33, "normal to the bc plane": "over 50"}, "electron_mass_within_layers_mₑ": 0.31, "electron_density_of_states_mass_mₑ": 2.1, "effective_density_of_conduction_states_at_300_K_per_cm3": 7.6e+19, "conduction_bottom_at": "Γ", "distance_to_the_next_conduction_band_eV": 0.0, "hole_mass_mₑ": 0.68, "hole_masses_by_direction_mₑ": {"along b": 0.43, "along c": 0.51, "normal to the bc plane": 11}, "hole_mass_within_layers_mₑ": 0.46, "hole_density_of_states_mass_mₑ": 0.95, "effective_density_of_valence_states_at_300_K_per_cm3": 2.3e+19, "valence_top_at": "zone-boundary point k = (0.5, 0, 0)", "distance_to_the_next_valence_band_eV": 0.43}, "structure": {"cell": {"a": 11.806, "b": 8.945, "c": 8.602, "beta": 109.72}, "sites": [["N", "4e", 0.2418, 0.0369, 0.6758], ["H", "4e", 0.1811, 0.531, 0.0906], ["H", "4e", 0.2182, 0.4565, 0.2809], ["H", "4e", 0.235, 0.1442, 0.6276], ["H", "4e", 0.3014, 0.7476, 0.7065], ["H", "4e", 0.3303, 0.6138, 0.9695], ["H", "4e", 0.4298, 0.0538, 0.8052], ["H", "4e", 0.4899, 0.5865, 0.0904], ["H", "4e", 0.4606, 0.7266, 0.3285], ["Pb", "2a", 0, 0, 0], ["C", "4e", 0.3657, 0.5196, 0.2193], ["C", "4e", 0.3817, 0.6846, 0.2325], ["C", "4e", 0.3989, 0.6015, 0.0898], ["I", "4e", 0.0525, 0.6946, 0.8339], ["I", "4e", 0.2779, 0.0854, 0.0983]], "relaxed_in": "r²SCAN+rVV10", "starting_structure": "a measured one from the Crystallography Open Database"}, "ground_state": {"method": "r²SCAN+rVV10", "program": "dft", "energy_above_hull_meV_per_atom": 134, "magnetic_order": "none"}, "notes_on_the_results": {"notes": ["The conduction band comes within 0.02 eV of its bottom at the zone-boundary point k = (0.5, 0, 0) too.", "Electrons, whose edge lies at Γ: 0.28 mₑ along b, 0.33 along c and 120 normal to the bc plane, with a harmonic mean of 0.46. Within the layers the mass runs from 0.28 mₑ along b to 0.33 along c, with a harmonic mean of 0.31. Their band comes within 0.02 eV of that edge at the zone-boundary point k = (0.5, 0, 0), where the gap counts as direct. Their density-of-states mass, with all bands and valleys, is 2.09 mₑ. At the edge's own wavevector, the next band lies 0.02 eV higher. Among the states within 0.1 eV of the edge, that vertical distance falls to zero.", "The remaining notes are on the crystal's structure and ground state.", "The ground state's band edges weren't searched for again with spin–orbit coupling, so its gap with that may be too wide."]}, "run_times": {"this_property": ["r²SCAN+rVV10 single point with band energies, 6 runs (58 atoms, 12 k-points): from 22 s (bands at 26 k-points) to 1.9 min (bands at 320 k-points) on 16 vCPUs (AMD EPYC), summing to 6.8 min.", "BoltzTraP2, band interpolation and Boltzmann transport (58 atoms, 4 bands, 698 irreducible k-points): 12 s on 4 vCPUs (AMD EPYC).", "Together these used 1.8 vCPU-hours."]}}